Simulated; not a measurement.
{"formula": "InAlSb2", "space_group": "P-4m2", "property": "refractive index and optical absorption", "method": {"name": "r²SCAN+rVV10 by independent particles, moved to HSE06's gap, without excitons, local fields, phonons or spin–orbit coupling", "program": "dft", "known_error": "In our tests on 54 crystals with direct gaps over 1.2 eV, it missed the refractive index measured below the gap by 3% on average, while Abbe numbers were about a quarter too high, and absorption near the edge was often only half the measured."}, "notes": ["If p, d or f levels of Sb form a band edge, spin–orbit coupling mixes them, which can shrink the spread between polarisations.", "The onsets share the error of HSE06's gap. In our tests on 150 semiconductors to which it gave 1 to 4 eV, HSE06 missed the measured gap by 0.3 eV on average, and was up to about 1 eV too narrow in ionic ones.", "The remaining notes are on the crystal's structure and ground state.", "Without spin–orbit coupling, a narrow gap in r²SCAN+rVV10 of a compound of Sb, Te, Hg or Tl can be too wide as well as too narrow.", "With spin–orbit coupling a gap in r²SCAN+rVV10 is usually too narrow, so it needn't be nearer the real one than the gap without."], "caution": "Some of these results are doubtful; see the notes after them.", "values": {"refractive_index_at_long_wavelengths": 3.39, "electronic_permittivity": 11.5, "refractive_index_at_589_nm": 4.37, "refractive_index_at_589_nm_by_polarisation": {"across c": 4.39, "along c": 4.34}, "birefringence_at_long_wavelengths": 0.005, "birefringence_at_589_nm": 0.048, "abbe_number": null, "onset_of_direct_absorption_at_1_per_μm_eV": 1.36, "onset_above_band_gap_eV": 0.1, "onset_of_direct_absorption_at_10_per_μm_eV": 2.18, "direct_absorption_at_589_nm_per_μm": 7.7, "efficiency_of_an_ideal_solar_cell_0.5_μm_thick_by_direct_absorption_percent": 29.6}, "structure": {"cell": {"a": 4.476, "c": 6.34}, "sites": [["In", "1a", 0, 0, 0], ["Al", "1c", 0.5, 0.5, 0.5], ["Sb", "2g", 0, 0.5, 0.2669]], "relaxed_in": "r²SCAN+rVV10", "starting_structure": "a calculated one from the Materials Project"}, "ground_state": {"method": "r²SCAN+rVV10", "program": "dft", "energy_above_hull_meV_per_atom": 8, "magnetic_order": "none"}, "notes_on_the_results": {"notes": ["Every transition is moved up by 0.25 eV, which makes the least direct gap 1.27 eV, as in HSE06. That is also its band gap.", "The transition across r²SCAN+rVV10's least direct gap, at Γ, is allowed: its Kane energy 2|p|²/m is 11.01 eV, as a mean over polarisations (17 across c and 0.00 along c). That is summed over the 2 transitions within about 0.03 eV of the lowest.", "Some polarisation reaches 1 per μm at 1.32 eV, and at 1.50 eV all of them do, a spread of 0.18 eV. By axis, it is first reached at 1.32 eV across c and 1.50 eV along c.", "Up to 8 eV, the mean ε₂, smoothed, has a peak of 27 at 3.9 eV.", "Light of 589 nm lies above the direct gap, so the index there is the real part of a complex one, which we haven't tested and which can change fast with the wavelength. The mean index rises by 0.1673 from 656 to 486 nm, for an Abbe number of 20.2, which doesn't count, since the crystal absorbs at or near those wavelengths.", "Sunlight (AM1.5G) offers 36.9 mA/cm² above the band gap of 1.27 eV, of which a film 500 nm thick on a mirror, with no reflection at its front, absorbs 33.2. With only the radiative loss of a perfect absorber with that gap, a film's efficiency would be 29.6%.", "Spin–orbit coupling, which is left out, narrows the least direct gap by 0.24 eV, and may move the onsets by as much. The absorption at 589 nm could then be much stronger.", "The remaining notes are on the crystal's structure and ground state.", "The crystal lies 8 meV per atom above another structure of this formula, one from Alexandria in space group I-42d."]}, "run_times": {"this_property": ["HSE06 single point with band energies (4 atoms, 108 k-points, bands at 2 k-points): 19 s on 16 vCPUs (Intel Xeon).", "r²SCAN+rVV10 single point with independent-particle optics, 2 runs (4 atoms, 150 k-points): 11 s (1 k-point for the optics, 8 empty bands) and 57 s (23 empty bands) on 4 vCPUs (Intel Xeon).", "Together these used 9.6 vCPU-minutes."]}}